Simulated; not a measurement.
{"material": "amorphous Sn₆₂In₂₇Al₁₁ oxide", "nominal_atomic_percent": {"Al": 3.91, "In": 9.61, "O": 64.41, "Sn": 22.06}, "how_its_cells_were_made": "The learned potential PET-MAD-S 1.6 cooled 6 melts of about 103 atoms (starting temperature 3300 to 3700 K) at 73 to 82 K/ps, with its pressure corrected to DFT's, to 45% of their starting temperature, and then to 300 K in a few ps. VASP, in r²SCAN+rVV10 without spin, then relaxed each glass's atoms and volume at 0 K. Springs kept the hot anions from pairing. So fast a quench leaves more disorder than a real glass has, and the composition may really crystallise or unmix.", "cell": "Number 5 of 6. One cell's values scatter about the glass's.", "atoms_in_the_cell": {"Al": 4, "In": 10, "O": 67, "Sn": 23}, "structure": {"method": "A learned potential's quench, last relaxed in r²SCAN+rVV10 by our DFT code.", "cubic_cell_side_angstrom": 10.93, "positions_angstrom": {"Al": [[9.83, 5.17, 5.65], [3.85, 7.93, 0.72], [7.52, 8.41, 9.23], [5.13, 2.1, 5.58]], "In": [[10.86, 4.19, 2.71], [4.9, 9.63, 8.95], [4.28, 1.62, 0.84], [5.4, 5.81, 8.91], [1.19, 1.25, 2.62], [7.73, 7.48, 6.03], [3.54, 1.93, 8.34], [1.26, 2.24, 6.07], [8.74, 1.21, 2.16], [1.01, 7.2, 5.08]], "O": [[3.46, 9.31, 10.41], [2.28, 4.49, 2.44], [7.81, 5.5, 10.88], [7.29, 2.6, 2.62], [4.14, 4.0, 8.78], [5.44, 0.57, 4.65], [1.97, 4.38, 10.73], [5.32, 0.04, 1.56], [4.03, 6.24, 7.31], [9.04, 9.47, 8.97], [5.66, 9.01, 3.74], [8.13, 1.52, 8.08], [7.63, 10.49, 2.8], [3.13, 9.11, 2.06], [10.24, 8.26, 1.45], [0.56, 8.79, 3.87], [7.76, 7.42, 2.73], [8.59, 0.57, 5.41], [6.18, 5.05, 2.71], [5.47, 1.92, 7.35], [10.36, 6.77, 6.48], [3.26, 9.3, 4.75], [8.73, 4.68, 2.32], [3.23, 1.39, 6.22], [6.86, 2.97, 5.47], [3.2, 1.07, 2.65], [4.4, 3.48, 4.75], [4.92, 3.62, 0.8], [10.07, 6.85, 9.56], [9.35, 4.28, 7.18], [1.24, 2.88, 4.05], [8.23, 5.72, 5.11], [4.15, 6.35, 10.55], [1.96, 7.26, 0.68], [10.42, 1.72, 6.96], [1.65, 2.97, 8.4], [2.91, 6.44, 4.75], [8.77, 8.9, 4.76], [7.41, 2.48, 10.79], [1.72, 8.35, 6.74], [5.61, 8.24, 1.13], [10.37, 4.25, 9.88], [6.8, 9.26, 6.53], [6.68, 10.02, 9.86], [10.92, 2.5, 1.32], [1.1, 0.21, 5.25], [10.71, 5.78, 1.32], [4.19, 9.3, 7.09], [5.77, 6.82, 5.03], [5.88, 7.78, 9.0], [10.9, 0.79, 9.69], [8.04, 6.96, 8.1], [0.82, 10.33, 1.0], [10.48, 9.74, 6.94], [1.85, 4.32, 6.19], [0.59, 9.02, 9.65], [0.13, 5.48, 4.35], [1.46, 6.33, 8.66], [8.65, 0.0, 0.48], [2.35, 1.5, 10.78], [6.93, 4.31, 8.67], [4.93, 1.25, 9.78], [2.46, 0.04, 8.32], [9.43, 3.49, 4.71], [8.16, 8.23, 0.06], [10.34, 0.46, 3.22], [4.04, 6.62, 2.19]], "Sn": [[3.53, 5.07, 1.01], [2.76, 4.42, 4.36], [9.72, 0.24, 8.13], [7.53, 4.2, 3.99], [8.78, 5.22, 8.93], [8.87, 6.64, 1.35], [1.21, 8.59, 2.02], [6.87, 9.8, 0.99], [2.55, 10.28, 6.38], [2.6, 4.9, 7.94], [7.01, 3.96, 1.1], [5.83, 7.12, 2.94], [0.7, 2.71, 10.26], [8.65, 2.45, 6.28], [7.08, 10.19, 4.76], [10.24, 10.22, 4.87], [9.88, 9.51, 10.87], [6.52, 2.3, 9.02], [4.26, 10.37, 3.26], [4.18, 7.66, 5.87], [0.71, 5.97, 10.52], [0.11, 7.93, 7.98], [1.87, 10.52, 10.17]]}}, "density": {"method": "The volume that VASP's r²SCAN+rVV10 gave after the learned potential's quench.", "known_error": "It was 4% from the measured density (root mean square) in 45 oxide glasses and dense films.", "g_per_cm3": 6.43}, "thermal_conductivity": {"method": "Calculated by the harmonic theory of Allen and Feldman, in r²SCAN+rVV10 without spin, by our plane-wave PAW DFT code. That relaxed the cell's atoms again at its volume, to 0.003 eV/Å, and found its force constants by perturbation theory, at 500 eV and Γ. They were interpolated to 4×4×4 wavevectors, with the long-ranged forces of the Born charges. A mode's diffusivity sums its couplings to the others by the heat flux, and we gave that sum's delta function a Gaussian's standard deviation of 1.1 meV, which is four spacings of the lower half of the modes. The modes have Bose–Einstein statistics, and the structure is frozen at every temperature. Anharmonicity, the long free paths of sound waves, any electrons' heat and a film's interfaces are left out.", "known_error": "It usually reads low, and it failed its check on films. For about 55 bulk oxide glasses at room temperature, it gave a median 0.8 of the measured value, and 0.65 to 1.1 for eight in ten. About a quarter of those were measured as diffusivities, which we multiplied by our own heat capacities. For 19 oxide and nitride films the median was 0.8 too, but that range was 0.5 to 1.6, and it predicted the changes between one laboratory's films no better than assuming none. In–Zn and In–Ga–Zn oxides read 0.45 to 0.75, and no oxide of Hf or Zr could be checked. Other temperatures are nearly unchecked, and the cold values can be much lower still, as Si₃N₄'s was at 100 K.", "at_300_k_w_per_m_k": 0.789, "along_x_y_and_z_at_300_k_w_per_m_k": [0.8, 0.787, 0.78], "by_temperature_w_per_m_k": {"100 K": 0.419, "150 K": 0.563, "200 K": 0.665, "250 K": 0.738, "300 K": 0.789, "400 K": 0.853, "500 K": 0.889, "600 K": 0.91}}, "dielectric_response": {"method": "Perturbation theory in r²SCAN+rVV10 by our DFT code, on a shifted 2×2×2 mesh, with the ions' part from the harmonic modes at Γ. One soft mode can dominate that part in a cell.", "known_error": "These weren't themselves checked against measurements. In 356 oxide cells both constants were a median 2% above those of a method in VASP, whose static constant erred by about 25% against measured oxides. That one was 1.6 to 1.8 times too high for five of nine films with much La or Zr, and only 0.4 to 0.6 of the four highest measured constants, those of Nb₂O₅, SrTa₂O₆, LaLuO₃ and a bismuth borate.", "electronic_dielectric_constant": 4.26, "static_dielectric_constant": 14.9, "mean_born_charges_e": {"Al": 3.09, "In": 3.3, "O": -2.08, "Sn": 4.09}}, "run_times": ["r²SCAN+rVV10 relaxation, perturbation theory with a field and Allen–Feldman sums in our DFT code (104 atoms): 681 s on 16 vCPUs (AMD EPYC)."]}